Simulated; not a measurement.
{"formula": "LiSrSb", "space_group": "Pnma", "property": "Seebeck coefficient against doping and temperature", "of": {"carriers": "holes"}, "method": {"name": "Boltzmann equation at a constant relaxation time, on HSE06's bands with spin–orbit coupling, as our own script fitted them to its levels and r²SCAN's", "program": "The DFT code and BoltzTraP2 26.3.1", "known_error": "In our tests on 16 doped crystals with gaps under 1 eV in r²SCAN, it missed 66 measured coefficients by 20 μV/K in the median, and nine in ten by under 70. Our checks add no k-points between the lines that a note describes, so a value can occasionally be off by several times what they show, above all where many bands cross near an edge, as in a supercell."}, "notes": ["Each mass is that of one parabolic band with as many holes and the same conductivity or Seebeck coefficient.", "The values without an axis are for grains of all orientations side by side.", "While one sign of carrier conducts, the coefficient depends on how the relaxation time changes with energy, and not on its length. The second set of values has scattering in proportion to the density of states, which in doped crystals missed measurements by more, nearly always falling short, and sometimes had the wrong sign.", "Doping only moves the Fermi level in the static crystal's bands, which is crude at 10²¹ per cm³. Phonon drag and polarons are left out, and whether the crystal can be so doped or so heated isn't calculated.", "The remaining notes are on the crystal's structure and ground state.", "Without spin–orbit coupling, a narrow gap in r²SCAN+rVV10 of a compound of Sb, Te, Hg or Tl can be too wide as well as too narrow.", "With spin–orbit coupling a gap in r²SCAN+rVV10 is usually too narrow, so it needn't be nearer the real one than the gap without."], "caution": "Some of these results are doubtful; see the notes after them.", "structure": {"cell": {"a": 8.026, "b": 4.814, "c": 8.43}, "sites": [["Li", "4c", 0.1588, 0.25, 0.0757], ["Sr", "4c", 0.0033, 0.25, 0.7079], ["Sb", "4c", 0.2767, 0.25, 0.4067]], "relaxed_in": "r²SCAN+rVV10", "starting_structure": "a measured one from the Crystallography Open Database"}, "values": {"net_doping_per_cm3": [1e+18, 1e+19, 1e+20, 1e+21], "seebeck_coefficient_microvolt_per_K": {"300 K": [337, 161, 67, null], "600 K": [457, 268, 122, null], "900 K": [522, 336, 167, null]}, "seebeck_coefficient_with_scattering_by_density_of_states_microvolt_per_K": {"300 K": [273, 99, 27, null], "600 K": [372, 184, 56, null], "900 K": [435, 245, 89, null]}, "seebeck_coefficient_by_axis_microvolt_per_K": {"a": {"300 K": [327, 148, 54, null], "600 K": [433, 244, 105, null], "900 K": [502, 313, 150, null]}, "b": {"300 K": [358, 185, 78, null], "600 K": [488, 298, 136, null], "900 K": [536, 361, 181, null]}, "c": {"300 K": [344, 172, 73, null], "600 K": [472, 283, 130, null], "900 K": [537, 349, 174, null]}}, "conductivity_over_relaxation_time_1e18_per_ohm_m_s": {"300 K": [0.096, 0.89, 6.9, null], "600 K": [0.08, 0.77, 6.6, null], "900 K": [0.071, 0.69, 6.2, null]}, "conductivity_over_relaxation_time_by_axis_1e18_per_ohm_m_s": {"a": {"300 K": [0.16, 1.4, 8.2, null], "600 K": [0.12, 1.1, 7.8, null], "900 K": [0.093, 0.89, 7.1, null]}, "b": {"300 K": [0.053, 0.53, 6.0, null], "600 K": [0.055, 0.55, 5.8, null], "900 K": [0.056, 0.56, 5.5, null]}, "c": {"300 K": [0.073, 0.69, 6.6, null], "600 K": [0.067, 0.66, 6.3, null], "900 K": [0.064, 0.63, 6.0, null]}}, "undoped_seebeck_coefficient_microvolt_per_K": {"600 K": 76, "900 K": 29}, "undoped_seebeck_coefficient_with_scattering_by_density_of_states_microvolt_per_K": {"600 K": 498, "900 K": 345}, "undoped_seebeck_coefficient_by_axis_microvolt_per_K": {"a": {"600 K": 538, "900 K": 333}, "b": {"600 K": -449, "900 K": -278}, "c": {"600 K": 332, "900 K": 149}}, "undoped_conductivity_over_relaxation_time_1e18_per_ohm_m_s": {"600 K": 0.0002, "900 K": 0.01}, "undoped_conductivity_over_relaxation_time_by_axis_1e18_per_ohm_m_s": {"a": {"600 K": 0.00021, "900 K": 0.01}, "b": {"600 K": 0.00025, "900 K": 0.013}, "c": {"600 K": 0.00014, "900 K": 0.0082}}, "undoped_carriers_of_each_sign_per_cm3": {"600 K": 1400000000000000.0, "900 K": 8.2e+16}, "fermi_level_below_the_valence_band_top_eV": {"300 K": [-0.03, 0.04, 0.19, null], "600 K": [-0.14, -0.01, 0.17, null], "900 K": [-0.27, -0.08, 0.14, null]}, "conductivity_mass_in_electron_masses": {"300 K": [0.29, 0.32, 0.41, null], "600 K": [0.35, 0.36, 0.43, null], "900 K": [0.4, 0.41, 0.45, null]}, "seebeck_mass_in_electron_masses": {"300 K": [0.29, 0.32, 0.49, null], "600 K": [0.38, 0.39, 0.5, null], "900 K": [0.44, 0.45, 0.52, null]}, "highest_power_factor_over_relaxation_time_1e10_W_per_m_K2_s": {"300 K": 3.1, "600 K": 10, "900 K": 18}, "doping_at_that_power_factor_per_cm3": {"300 K": 9e+19, "600 K": 1e+20, "900 K": 2e+20}, "seebeck_coefficient_at_that_power_factor_microvolt_per_K": {"300 K": 70, "600 K": 109, "900 K": 128}, "with_a_coefficient_of_at_least_100_microvolt_per_K": {"highest_power_factor_over_relaxation_time_1e10_W_per_m_K2_s": {"300 K": 2.7}, "doping_at_that_power_factor_per_cm3": {"300 K": 3e+19}, "seebeck_coefficient_at_that_power_factor_microvolt_per_K": {"300 K": 101}}, "gap_of_these_bands_eV": 1.01}, "ground_state": {"method": "r²SCAN+rVV10", "program": "dft", "energy_above_hull_meV_per_atom": 0, "magnetic_order": "none"}, "notes_on_the_results": {"notes": ["The bands are r²SCAN's, corrected by a fit to HSE06's own levels at 39 k-points. Near the edges the fit misses a point that is left out of it by about 1 meV, on average.", "The bands have a gap of 1.01 eV, against a gap of 0.87 eV in r²SCAN with spin–orbit coupling.", "Within 0.3 eV of their top, the valence bands have maxima at Γ (one valley) and at Γ (one valley, 0.12 eV lower).", "The sums count the calculated bands' states within 1.2 eV of the band edges, with BoltzTraP2's limit on the Fermi function's argument (fd._FD_XMAX) set to 60. For the second set, our script finds the mean squared velocity at each energy in bins of 0.005 meV, on up to eight randomly shifted k-meshes.", "BoltzTraP2 interpolated the bands from 549 k-points that symmetry leaves distinct, and misses further points near the edges by about 1 meV. The crystal's lattice planes lie up to 8.4 Å apart, so each k-point near a band edge was put on a line of 16 across the zone, at right angles to those planes. As a check, the sums were repeated with lines of half as many, and with a Fourier series that is smoother from one line to the next, each time with other random shifts. That changes the given tables of Seebeck coefficients and conductivities by 5% or less, with a coefficient's size taken as at least 86 μV/K and at most 500.", "The undoped values hang on the gap, and the coefficient above all on the assumption that electrons and holes have the same relaxation time. At 600 and 900 K they hold only for a perfect crystal, since a real one's defects can outnumber so few carriers. At 300 K so few carriers cross the gap that they aren't given.", "A null Seebeck coefficient at one doping is where the Fermi level would lie over 0.5 eV beyond the gap, which wasn't calculated.", "The highest power factor is sought among the dopings of 10¹⁷ to 10²¹ per cm³ that give the coefficient the carriers' own sign, and leave the Fermi level within 0.5 eV of the gap. At 300 K its coefficient is under 100 μV/K in size, so the carriers' own conduction of heat would leave a poor thermoelectric."]}, "run_times": {"this_property": ["r²SCAN single point, 2 runs (12 atoms): 10 s (45 k-points) and 19 s (128 k-points) on 4 vCPUs (AMD EPYC).", "r²SCAN single point with band energies (12 atoms, 45 k-points, bands at 55 k-points): 7 s on 16 vCPUs (AMD EPYC).", "r²SCAN single point with band energies (12 atoms, 45 k-points, bands at 4 k-points): 9 s on 4 vCPUs (AMD EPYC).", "r²SCAN+SOC single point with band energies, 6 runs (12 atoms, 45 k-points): from 6 s (bands at 4 k-points) to 35 s (bands at 35 k-points) on 16 vCPUs, summing to 2.0 min.", "Gaussian-process model of a hybrid's correction to the bands, 3 runs: 1 to 2 s each on 4 vCPUs (AMD EPYC), summing to 5 s.", "HSE06+SOC single point with band energies, 2 runs (12 atoms, 12 k-points, light settings): 87 s (bands at 18 k-points) and 88 s (bands at 13 k-points) on 16 vCPUs (AMD EPYC).", "r²SCAN+SOC single point with band energies, 3 runs (12 atoms, 45 k-points, bands at 123 k-points): 73 s to 2.4 min each on 16 vCPUs (Intel Xeon), summing to 5.2 min.", "BoltzTraP2, band interpolation and Boltzmann transport, 3 runs (12 atoms, 8 bands): from 20 s to 30 s (both of those: 549 irreducible k-points) on 4 vCPUs (AMD EPYC), summing to 72 s.", "BoltzTraP2, band interpolation and search for valleys (12 atoms, 8 bands, 186 irreducible k-points): 8 s on 4 vCPUs (AMD EPYC).", "Together these used 2.9 vCPU-hours."]}}